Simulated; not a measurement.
{"formula": "Hf3TiN4", "space_group": "Pm-3m", "property": "thermal expansion", "method": {"name": "the quasi-harmonic approximation to first order (Grüneisen's relation), by finite displacements in r²SCAN", "program": "The DFT code for the forces and stresses, with our own scripts for the phonons and their sums", "known_error": "In our test of r²SCAN on 24 metals, mostly elements, the mean coefficient near 300 K was typically 10% from the measured one, and nine in ten were within 27%."}, "notes": ["Those differ slightly, which adds to the error of any difference between the runs, and can by itself fail a check.", "The phonons are frozen waves at 6 special wavevectors, in supercells of up to 48 atoms, with the crystal pulled and pushed by up to 0.8%.", "The modes and the stiffness are kept as at 0 K, so above 300 K a real crystal's coefficient usually rises further than these do.", "The full quasi-harmonic approximation, which lets the crystal soften as it swells and here, as a simplification, takes each frequency as a straight line in the strain, is no surer than the first order.", "The listed modes are at the volume of 0 K, and their Grüneisen parameters are for pressure from all sides. A single mode's is less sure than a group's, above all at a low frequency.", "Left out are defects, melting and other changes of phase, and any anharmonicity beyond the modes' shift with strain.", "The spins are held in their order of 0 K at every temperature, so the change of volume as that order is lost, as in Invar, is left out too, as is their heat capacity.", "In our test of r²SCAN on magnetic metals, the mean coefficient was 1% too high for Fe, 18% too high for Co, 19% too low for Ni (against values from memory), and 2.4 times the measured one for Cr, which is near its Néel point.", "A mean coefficient is over the directions, and at one temperature unless a range is named. The bulk moduli are Reuss's bound. Those at 0 and 300 K are the static lattice's at those temperatures' volumes, so they have only the softening that comes from swelling. The modes are grouped by frequency, and their Grüneisen parameters are weighted by heat capacity. Those, the thermal pressures and any compliances are at the volume of 0 K with zero-point motion, and the mean coefficient is the thermal pressure over three times the modulus there.", "Wavevectors q are in the reciprocal axes of the conventional cell.", "The values leave out spin–orbit coupling."], "caution": "Some of these results are doubtful; see the notes after them.", "values": {"mean_linear_expansion_at_300_K_1e-6_per_K": 6.4, "mean_linear_expansion_by_temperature_1e-6_per_K": {"100 K": 3.0, "200 K": 5.1, "300 K": 6.4, "400 K": 7.0, "500 K": 7.4, "700 K": 7.8, "1000 K": 8.1, "1300 K": 8.2}, "mean_linear_expansion_from_300_to_1000_K_1e-6_per_K": 7.6, "fully_quasi_harmonic_expansion_at_300_K_1e-6_per_K": 6.6, "electrons_part_of_expansion_1e-6_per_K": 0.1, "mean_gruneisen_parameter_at_300_K": 1.72, "mean_frequency_by_half_of_the_modes_cm-1": {"lower": 147, "upper": 503}, "gruneisen_parameter_by_half_of_the_modes": {"lower": 1.7, "upper": 1.7}, "part_of_mean_expansion_by_half_of_the_modes_1e-6_per_K": {"lower": 3.8, "upper": 2.5}, "thermal_pressure_at_300_K_MPa_per_K": 5.1, "zero_point_swelling_percent_of_volume": 0.56, "volume_at_300_K_Å3_per_atom": 11.26, "density_at_300_K_g_per_cm3": 11.79, "static_bulk_modulus_GPa": 271, "bulk_modulus_at_0_K_GPa": 266, "bulk_modulus_at_300_K_GPa": 263, "heat_capacity_at_constant_pressure_at_300_K_J_per_K_mol_atoms": 20.2, "specific_heat_at_300_K_J_per_g_K": 0.253, "electrons_part_of_heat_capacity_J_per_K_mol_atoms": 0.2, "calculated_wavevectors": [{"at": "q = (1/6, 1/6, 0)", "percent_of_zone": 14.8, "modes_as_cm-1_and_gruneisen_parameter": [[60, 0.3], [69, 2.4], [101, 1.8], [139, 1.5], [142, 1.0], [146, 1.6], [161, 1.3], [172, 1.11], [173, 1.15], [194, 1.37], [201, 1.37], [220, 1.27], [427, 1.34], [428, 1.44], [433, 1.33], [501, 2.01], [511, 1.99], [511, 1.97], [515, 1.92], [524, 1.77], [535, 1.88], [536, 1.89], [540, 1.83], [542, 1.75]]}, {"at": "q = (1/2, 1/6, 0)", "percent_of_zone": 14.8, "modes_as_cm-1_and_gruneisen_parameter": [[110, 2.4], [111, 0.6], [112, 1.6], [121, 2.2], [122, 2.5], [127, 0.7], [146, 1.9], [160, 2.0], [167, 1.1], [168, 1.5], [206, 1.11], [222, 1.12], [414, 1.19], [416, 1.43], [425, 1.32], [490, 2.04], [501, 2.05], [509, 1.98], [513, 1.79], [525, 1.98], [528, 1.82], [539, 1.81], [542, 1.87], [546, 1.82]]}, {"at": "M", "percent_of_zone": 3.7, "modes_as_cm-1_and_gruneisen_parameter": [[103, 2.8], [116, 2.4], [116, 2.4], [120, 2.6], [134, 0.8], [134, 0.8], [153, 0.7], [162, 2.3], [162, 2.3], [165, 2.5], [167, 2.4], [229, 1.08], [401, 1.35], [414, 1.49], [420, 1.3], [484, 2.14], [484, 2.14], [500, 1.89], [550, 1.93], [553, 1.78], [553, 1.78], [559, 1.82], [559, 1.82], [560, 1.79]]}, {"at": "q = (1/3, 1/6, 1/6)", "percent_of_zone": 29.6, "modes_as_cm-1_and_gruneisen_parameter": [[98, 2.2], [100, 1.5], [121, 1.9], [125, 2.0], [143, 1.7], [143, 1.5], [151, 1.7], [160, 1.3], [162, 1.3], [182, 1.22], [204, 1.51], [205, 1.19], [413, 1.43], [421, 1.49], [428, 1.39], [511, 2.02], [513, 2.0], [523, 1.98], [527, 1.92], [528, 1.81], [535, 1.8], [537, 1.8], [554, 1.71], [556, 1.76]]}, {"at": "q = (1/2, 1/3, 1/6)", "percent_of_zone": 29.6, "modes_as_cm-1_and_gruneisen_parameter": [[103, 2.9], [112, 3.1], [115, 2.2], [123, 1.9], [126, 2.0], [132, 1.7], [143, 1.5], [151, 1.4], [165, 1.5], [178, 1.5], [182, 1.66], [217, 1.28], [405, 1.35], [415, 1.54], [417, 1.4], [511, 1.99], [511, 2.06], [521, 1.82], [539, 1.8], [541, 1.81], [544, 1.8], [551, 1.79], [552, 1.83], [556, 1.73]]}, {"at": "q = (1/2, 1/2, 1/3)", "percent_of_zone": 7.4, "modes_as_cm-1_and_gruneisen_parameter": [[108, 2.8], [111, 2.7], [111, 2.7], [131, 2.4], [136, 2.2], [136, 2.2], [137, 2.0], [146, 2.7], [168, 2.0], [168, 2.0], [174, 1.71], [186, 1.92], [404, 1.68], [408, 1.7], [411, 1.47], [542, 1.87], [542, 1.87], [550, 1.69], [550, 1.92], [555, 1.75], [555, 1.75], [563, 1.75], [563, 1.75], [564, 1.75]]}]}, "structure": {"cell": {"a": 4.469}, "sites": [["Hf", "3c", 0, 0.5, 0.5], ["Ti", "1a", 0, 0, 0], ["N", "1b", 0.5, 0.5, 0.5], ["N", "3d", 0.5, 0, 0]], "relaxed_in": "r²SCAN", "starting_structure": "an ordered model of a disordered alloy, made by putting other elements into a structure from the Materials Project or the Crystallography Open Database and relaxing it with the learned potential PET-OMat"}, "ground_state": {"method": "r²SCAN", "program": "dft", "energy_above_hull_meV_per_atom": 42, "magnetic_order": "antiferromagnetic"}, "notes_on_the_results": {"notes": ["As a check, a set that samples the zone more coarsely (2 special wavevectors, in supercells of up to 32 atoms) gives a mean coefficient of 5.9 × 10⁻⁶/K and a mean Grüneisen parameter of 1.59. Both sets were chosen by the learned potential PET-OMat, which gives 7.9 × 10⁻⁶/K for the mean coefficient, on a structure that the potential relaxed and DFT didn't.", "In the coarser set of wavevectors, the Grüneisen parameters of the groups of modes differ by up to 0.20, and their mean frequencies by up to 1%.", "No mode at these wavevectors has a negative Grüneisen parameter.", "In DFT the crystal has no imaginary mode at the wavevectors that were calculated for these numbers, near the volume that zero-point motion gives it. The electrons are smeared by 0.25 eV, which can hide an instability that comes from states near the Fermi level. The crystal is stable throughout the zone in the learned potential PET-OMat, on a structure that the potential relaxed and DFT didn't.", "Its harmonic spectrum, by frozen waves, isn't settled, since shifts of the atoms by about 0.003 Å changed the energy or the moments by more than harmonic forces allow. So its stability isn't known, and the same may have spoilt the numbers here.", "The remaining notes are on the crystal's structure and ground state.", "Only some starts reach its moments, and DFT often gives such a metal moments that the real one lacks, so this one's may not be real.", "Relaxing the crystal in its magnetic order failed or led to another order, so its structure is not its own minimum."]}, "run_times": {"this_property": ["The learned potential PET-OMat, relaxation, and quasi-harmonic phonons in supercells (8-atom unit cell): 2.0 min on 4 vCPUs (AMD EPYC).", "r²SCAN single point, 76 runs (spin-polarised): from 26 s (16 atoms, 504 k-points) to 5.5 min (48 atoms, 48 k-points) on 16 vCPUs, summing to 3.8 h.", "r²SCAN single point, 2 runs (48 atoms, 60 k-points, spin-polarised): 11 to 12 min each on 16 vCPUs (AMD EPYC).", "Together these used 67 vCPU-hours."]}}